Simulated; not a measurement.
{"formula": "In2Ge2O7", "space_group": "C2/m", "property": "large polarons", "method": {"name": "r²SCAN, by Fröhlich's model and Feynman's solution of it, from the band masses, the Born charges and the vibrations at Γ", "program": "dft", "known_error": "In our tests on six simple semiconductors and halides, the electrons' coupling lay within 20% of the value that follows from measurements in five (listed by Devreese, arXiv:cond-mat/0004497) and was half of it in CuCl (whose measured phonon we took from memory), and holes, edges of d or f bands and compounds of Pb, Bi or Po weren't tested."}, "notes": ["Spin–orbit coupling is left out. Where the edge is made of the p, d or f levels of In, it can change a mass severalfold, and the other values change with the mass.", "Masses are in electron masses, at the polar phonons' energy from each band edge, and α is the Fröhlich coupling. The model leaves out short-range forces, which can trap a carrier whatever its α.", "The remaining notes are on the crystal's structure and ground state.", "The gap in r²SCAN is typically 20 to 30% too narrow, by our tests."], "caution": "Some of these results are doubtful; see the notes after them.", "values": {"electron_frohlich_coupling": null, "electron_polaron_binding_meV": null, "electron_polaron_mass_m_e": null, "hole_frohlich_coupling": null, "hole_polaron_binding_meV": null, "hole_polaron_mass_m_e": null, "mean_longitudinal_polar_phonon_meV": null}, "structure": {"cell": {"a": 6.7, "b": 8.825, "c": 4.944, "beta": 102.47}, "sites": [["In", "4g", 0, 0.3072, 0], ["Ge", "4i", 0.2338, 0, 0.407], ["O", "2c", 0, 0, 0.5], ["O", "4i", 0.4087, 0, 0.7269], ["O", "8j", 0.2399, 0.1654, 0.2116]], "relaxed_in": "r²SCAN", "starting_structure": "a measured one from the Crystallography Open Database"}, "ground_state": {"method": "r²SCAN", "program": "dft", "energy_above_hull_meV_per_atom": 0, "magnetic_order": "none"}, "notes_on_the_results": {"notes": ["A polar vibration is so soft that the coupling depends on small errors in the forces. The lowest polar one lies at 10i cm⁻¹, and its kinetic energy is 88% O.", "ε∞ is 3.59 and ε₀ is too large to be sure of, and 1/ε∞ − 1/ε₀, as a mean over directions, is 0.281. The longitudinal polar modes that screen most lie between 3 and 102 meV. One mean stands for them only roughly. Of all this, only ε∞ counts as a value.", "Electrons, at Γ: the conductivity mass is 0.27, and α uses ⟨√m⟩² = 0.27. Summed over the polar modes, α is 4.50, and with a mean phonon of 22 meV the length √(ħ/2mω) is 25.3 Å. The polaron is bound by 107 meV, and its mass is 0.82. None of these numbers for the electrons counts as a value, since they rest on that soft vibration.", "Holes, at Γ: the conductivity mass is 1.7, and α uses ⟨√m⟩² = 2.7. Summed over the polar modes, α is 14.68, and with a mean phonon of 22 meV the length √(ħ/2mω) is 8.0 Å. The polaron is bound by 559 meV, and its mass is 14000. With the band's anisotropy, the coupling is taken to add to the polaron's mass as α = 25.65 would in a round band. By direction and band, the masses run from about 0.53 to 11 or more, so one mass stands for them only roughly. The polaron's binding and mass are unsure, since so strongly coupled a carrier may well trap itself and hop, which a large polaron's model doesn't describe. Another valley, 0.06 eV further from the gap, is left out. None of these numbers for the holes counts as a value, since they rest on that soft vibration.", "The lowest vibration at Γ, at 10i cm⁻¹, is too near zero to tell whether the crystal would distort."]}, "run_times": {"this_property": ["r²SCAN DFPT Γ-point phonons, permittivity and Born charges with their ground state (11 atoms, 96 k-points, 192-point k-mesh for the field's response in a reduced basis): 5.2 min on 16 vCPUs (Intel Xeon).", "r²SCAN single point with band energies, 4 runs (11 atoms, 75 k-points): from 8 s (bands at 16 k-points) to 18 s (bands at 105 k-points) on 4 vCPUs (AMD EPYC), summing to 44 s.", "Together these used 86 vCPU-minutes."]}}